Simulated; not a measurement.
{"formula": "SrCuScS3", "space_group": "Cmcm", "property": "point defect", "of": {"defect": "Cu on Sc's site"}, "method": {"name": "HSE06 supercell at one k-point, with the atoms held where r²SCAN left them after a search in PBEsol, and corrected for its size", "program": "VASP 6.6.1, with our DFT code for the band gap and the permittivities, and pydefect 0.10.1 for the correction"}, "notes": ["Charges from 0 to −4 were calculated, in a supercell of 60 atoms whose images lie 9.7 Å apart. There, at one mean-value k-point, away from Γ, VASP relaxed 20 defect structures with PBEsol, and then, with r²SCAN, the best at each charge that the defect held. A relaxation stops, often at its first step in the second functional, once it is predicted to gain under 4 meV more in the first or 8 meV in the second, and that gain is counted. One that runs out of steps may have up to 50 meV left. The size correction (after Kumagai and Oba) uses a static permittivity of 13 to 21 by axis.", "VASP then ran HSE06 on four of the defect's structures and on the perfect cell, with the atoms held. Those are the states that were stable in r²SCAN or might become so, with any other spin that lay lowest in PBEsol but that neither of the two could hold, and the hybrid hasn't tested any other charge. The valence-band top is the perfect cell's highest level, moved by r²SCAN's step from its k-point to the true top, and the gap of 1.9 eV is HSE06's by our DFT code.", "Each charge's spin was chosen at a k-point that splits degenerate levels, and in PBEsol unless another came close there, so a higher one may be the true one. Only the nearest neighbours are listed, so longer bonds may be left out.", "The remaining notes are on the crystal's structure and ground state.", "r²SCAN puts Cu's and Ag's filled d levels too high, so such a compound's gap is typically 0.6 to 1.1 eV too narrow, and can close."], "caution": "Some of these results are doubtful; see the notes after them.", "values": {"host_band_gap_eV": 1.89, "stable_charges": [0, -1, -2], "further_charges_may_be_stable": true, "transition_levels": [{"charges": "0/-1", "above_valence_band_eV": null, "below_conduction_band_eV": null}, {"charges": "-1/-2", "above_valence_band_eV": 0.66, "below_conduction_band_eV": 1.23}]}, "structure": {"cell": {"a": 3.827, "b": 12.906, "c": 9.744}, "sites": [["Sr", "4c", 0, 0.2522, 0.25], ["Cu", "4c", 0, 0.5292, 0.25], ["Sc", "4a", 0, 0, 0], ["S", "4c", 0, 0.9275, 0.25], ["S", "8f", 0, 0.3679, 0.5587]], "relaxed_in": "r²SCAN", "starting_structure": "a calculated one, made by putting other elements into a structure from the Materials Project or the Crystallography Open Database and relaxing it with the learned potential PET-OMat"}, "ground_state": {"method": "r²SCAN", "program": "our DFT code", "energy_above_hull_meV_per_atom": 0, "magnetic_order": "none"}, "notes_on_the_results": {"notes": ["A carrier is widely spread in the hybrid. In so small a cell its exchange with itself and the size correction then make its level too deep, so that isn't settled. In our tests such acceptors came out 0.15 to 0.35 eV deeper than measured.", "As the Fermi level rises through the gap, the defect's charge goes from 0 to −1, then −2. (0/−1) isn't settled, and came out 0.08 eV above the valence-band top and 1.81 eV below the conduction-band bottom. (−1/−2) lies 0.66 eV above the valence-band top and 1.23 eV below the conduction-band bottom. No positive state was found to be stable in the gap.", "Counting from the valence-band top, the study from r²SCAN's energies, in the same gap, has (0/−1) at 0.00 eV; (−1/−2) at 0.78 eV.", "At a charge of −2, it has 3 S at 2.24 to 2.34 Å and 2 Cu at 2.48 to 2.94 Å, where Sc had 6 S at 2.62 Å and 4 Cu at 3.12 Å (of which 2 Cu are now 3.57 to 3.99 Å away and 3 S are now 3.17 to 3.62 Å away), and lies 1.0 Å off the site. At a charge of −1, with one unpaired electron and 55% of the atoms' spin on one Cu, it has 6 S at 2.49 to 2.87 Å and 4 Cu at 3.12 to 3.19 Å, where Sc had 6 S at 2.62 Å and 4 Cu at 3.12 Å. At a charge of 0, with two unpaired electrons, it has 6 S at 2.47 to 2.64 Å and 4 Cu at 3.10 to 3.18 Å, where Sc had 6 S at 2.62 Å and 4 Cu at 3.12 Å.", "At a charge of 0 a carrier has a wide orbital, which in so small a cell gains up to 0.11 eV too much by exchange with itself, so it may be bound that much less.", "Where Cu has a partly filled d or f shell, its levels are less sure, since its structures and spins come from semilocal functionals, and a hybrid too can misplace such a shell. No run was made at a positive charge, since the search stops where PBEsol shows no level of the defect's own for more holes, so such a state isn't ruled out."], "on_the_method": {"known_error": "This sort of defect wasn't checked systematically, but donors' levels deeper than 0.1 eV were 0.3 eV from measured ones on average, and anion vacancies' 0.5 eV."}}, "run_times": {"this_property": ["Our DFT code, r²SCAN single point (12 atoms, 48 k-points): 9 s on 4 vCPUs (Intel Xeon).", "Our DFT code, HSE06 single point with band energies (12 atoms, 96 k-points, bands at 1 k-point): 73 s on 16 vCPUs (AMD EPYC).", "Our DFT code, r²SCAN single point with band energies (12 atoms, 96 k-points, bands at 4 k-points): 16 s on 4 vCPUs (Intel Xeon).", "Our DFT code, r²SCAN DFPT Γ-point phonons, permittivity and Born charges with their ground state (12 atoms, 96 k-points, further k-points of its own for the field's response): 53 s on 16 vCPUs (AMD EPYC).", "pydefect, finite-size charge corrections, 32 runs: 1 to 4 s each on 4 vCPUs, summing to 85 s.", "Its runs, timed or not, include those on the perfect crystal, and the semilocal search for the defect's structures."]}}